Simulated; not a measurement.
{"formula": "MgS", "space_group": "F-43m", "property": "relaxed structure and ground state", "method": {"name": "LDA", "program": "dft", "in_general": "The crystal is relaxed with density functional theory in a plane-wave PAW code, using LDA, the local density approximation, with spin. DFT starts from a learned potential's guess (PET-MAD or PET-OMat) where that lies near the starting structure, and from the starting structure too where the guess goes far. A few collinear magnetic orders are tried wherever a moment survives, and the relaxation keeps the starting symmetry unless such an order lowers it. All this is at 0 K, for perfectly ordered crystals, without zero-point energy, spin–orbit coupling, a Hubbard U or long-range dispersion forces.", "caveats": ["Its PAW files were made for PBE, and in tests two programs' LDA formation energies typically differed by 0.01 eV per atom, and by 0.02 in oxides."]}, "structure": {"cell": {"a": 5.593}, "sites": [["Mg", "4a", 0, 0, 0], ["S", "4c", 0.25, 0.25, 0.25]], "relaxed_in": "LDA", "starting_structure": "a calculated one from the Open Quantum Materials Database", "before_relaxation": {"space_group": "F-43m", "cell": {"a": 5.68}, "sites": [["Mg", "4a", 0, 0, 0], ["S", "4c", 0.25, 0.25, 0.25]]}}, "values": {"volume_Å3_per_atom": 21.87, "density_g_per_cm3": 2.14, "formation_energy_eV_per_atom": -1.454, "band_gap_eV": 3.37, "least_direct_gap_eV": 3.37, "magnetic_order": "none"}, "notes_on_the_results": {"notes": ["Relaxed MgS: space group F-43m, 2 atoms in the primitive cell, 21.87 Å³ per atom, 2.14 g/cm³", "Neighbours: Mg has 4 S at 2.42 Å [MgS₄ tetrahedron]. S has 4 Mg at 2.42 Å. The shortest Mg–Mg distance is 3.96 Å.", "Formation energy: −1.454 eV per atom, from hcp Mg (space group P6_3/mmc) and orthorhombic S₈ (space group Fddd).", "Magnetism: no moments survive from a start with parallel spins.", "Band gap (LDA): 3.37 eV, direct, at Γ."]}, "run_times": {"this_calculation": ["LDA single point, 2 runs (2 atoms): 3 s (6×6×6 k-mesh, spin-polarised) and 3 s (1,024 k-points) on 4 vCPUs (AMD EPYC).", "LDA relaxation (2 atoms, 6×6×6 k-mesh, 4 steps): 3 s on 4 vCPUs (AMD EPYC).", "LDA single point with band energies, 2 runs (2 atoms, 6×6×6 k-mesh): 2 s (bands at 9 k-points) and 3 s (bands at 68 k-points) on 4 vCPUs (AMD EPYC).", "Together these used 56 vCPU-seconds."]}}